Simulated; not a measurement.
{"formula": "Cu2MnCr3Se8", "space_group": "R-3m", "property": "electric field gradients and quadrupole couplings", "method": {"name": "r²SCAN", "program": "dft", "known_error": "In our tests on 74 crystals, none a known magnet or with a U, 83 quadrupole couplings lay typically 10% from the measured ones, but small ones can be far off, and in four salts with nearly degenerate d orbitals Fe's Mössbauer splittings were mostly 1.6 to 3 times too large."}, "notes": ["The gradients are for atoms at rest. Vzz is the tensor's principal value of largest size. A coupling is the size of eQVzz/h, for the isotope's tabulated quadrupole moment Q (Stone, IAEA, INDC(NDS)-0833, 2021). A site's number counts its element's sites in the structure's order.", "The gradients are those of the magnetic state, whose order, uneven filling of the orbitals or slight distortion can give a site a gradient or an asymmetry that the structure's symmetry forbids. Where it makes a site's atoms differ, the largest is given. An NQR line leaves out the hyperfine field of that order, which would split it.", "The remaining notes are on the crystal's structure and ground state.", "Without a U, r²SCAN can turn an insulating sulfide or selenide with moments into a metal, as r²SCAN did GaV₄S₈ in our tests, though most such metals had no gap in HSE06 either.", "r²SCAN can give a metal moments that are too large, or that the real one lacks, and can choose the wrong order."], "caution": "Some of these results are doubtful; see the notes after them.", "values": {"sites": {"Cu": {"Vzz_1e21_V_per_m2": 0.16, "asymmetry": 0.0, "Vzz_axis": "along c (towards a neighbouring Se)", "isotope": "63Cu", "quadrupole_coupling_size_MHz": 0.834, "highest_NQR_line_MHz": 0.417}, "Mn": {"Vzz_1e21_V_per_m2": -0.45, "asymmetry": 0.0, "isotope": "55Mn", "quadrupole_coupling_size_MHz": 3.6, "highest_NQR_line_MHz": 1.08}, "Cr": {"Vzz_1e21_V_per_m2": -0.85, "asymmetry": 0.58, "isotope": "53Cr", "quadrupole_coupling_size_MHz": 3.08, "highest_NQR_line_MHz": 1.62}, "Se1": {"Vzz_1e21_V_per_m2": 2.66, "asymmetry": 0.0}, "Se2": {"Vzz_1e21_V_per_m2": 8.73, "asymmetry": 0.34}}}, "structure": {"cell": {"a": 7.331, "c": 18.055}, "sites": [["Cu", "6c", 0, 0, 0.3733], ["Mn", "3a", 0, 0, 0], ["Cr", "9d", 0.5, 0, 0.5], ["Se", "6c", 0, 0, 0.2421], ["Se", "18h", 0.1571, 0.8429, 0.0857]], "relaxed_in": "r²SCAN", "starting_structure": "a guess, made by putting other elements into another crystal's structure, and relaxing or resizing it with learned potentials"}, "ground_state": {"method": "r²SCAN", "program": "dft", "energy_above_hull_meV_per_atom": 0, "magnetic_order": "ferromagnetic"}, "notes_on_the_results": {"notes": ["By Löwdin's projections, Cu's d orbitals hold 9.71 electrons, and dxy + dx²−y² − (dxz + dyz)/2 − dz² is +0.02, with z along the axis of Vzz. These counts move charge from anions to cations, so they compare only between sites with like neighbours, and to about 0.03 electron. A positive imbalance makes Vzz more positive, but uneven p orbitals, which aren't counted, often outweigh it.", "At Mn, Cr, Se1 and Se2, a coarser mesh of k-points may change the gradient by up to a quarter, or by 0.04 × 10²¹ V/m² where it is small."]}, "run_times": {"this_property": ["r²SCAN single point with electric field gradients, 2 runs (14 atoms, spin-polarised): 41 s (7×7×7 k-mesh) and 81 s (9×9×9 k-mesh) on 16 vCPUs (AMD EPYC).", "r²SCAN single point (14 atoms, 7×7×7 k-mesh, spin-polarised): 50 s on 16 vCPUs (AMD EPYC).", "Together these used 46 vCPU-minutes."]}}